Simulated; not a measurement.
{"formula": "Lu2V2O7", "space_group": "P1", "property": "piezoelectric response", "method": {"name": "r²SCAN+U (U = 1 eV on V), from the Berry phases and stresses of strained cells, the Born charges and the vibrations at Γ, at 0 K, with those charges from Berry phases, and with the electronic permittivity in HSE06, in its magnetic order", "program": "dft", "known_error": "In our tests of r²SCAN on three crystals like wurtzite, d₃₃ was 2 to 20% from the measured one, and a soft crystal's coefficients, or those whose electrons' and atoms' parts largely cancel, can be much further off; none of those tests was on a magnet."}, "notes": ["Perturbation theory here doesn't take r²SCAN with spin, so the electronic permittivity, on which k² and g rest in part, is HSE06's. In our tests HSE06's electronic permittivity was 5% below the measured one in MnO, and 7 to 25% below PBEsol+U's in four oxides.", "The coefficients are the independent ones of one domain, in Voigt's notation, with x along a and y in the plane of a and b. e is for a held strain, and d for a free crystal. Both change sign in the inverted crystal.", "The remaining notes are on the crystal's structure and ground state.", "The crystal's structure is within 0.1 Å of space group P-1.", "In our tests on oxides, the gap in r²SCAN with a U missed measured ones by 0.5 eV on average, and was about as often too wide as too narrow.", "r²SCAN+U can choose the wrong magnetic order, or give one to a crystal that really has none.", "With a U, an order of the d orbitals can distort a crystal far more than it really does."], "caution": "Some of these results are doubtful; see the notes after them.", "values": {"largest_longitudinal_e_C_per_m2": 1.05, "largest_longitudinal_d_pC_per_N": 9.7, "largest_shear_d_pC_per_N": 19.3, "size_of_hydrostatic_d_pC_per_N": 1.2, "largest_longitudinal_g_mV_m_per_N": 25.2, "largest_thickness_coupling_k2_percent": 1.3, "largest_shear_thickness_coupling_k2_percent": 3.7, "largest_clamped_film_e31f_C_per_m2": 1.48, "largest_harvesting_figure_GPa": 4.8, "e_C_per_m2": {"e11": -0.15, "e12": -0.18, "e13": 0.4, "e14": -0.14, "e15": -0.29, "e16": 0.26, "e21": 0.04, "e22": 0.03, "e23": -0.1, "e24": -0.04, "e25": 0.13, "e26": -0.02, "e31": 0.41, "e32": 0.2, "e33": -0.56, "e34": 0.25, "e35": 0.52, "e36": -0.57}, "d_pC_per_N": {"d11": -0.5, "d12": -2.0, "d13": 3.3, "d14": -3.4, "d15": -3.6, "d16": 6.9, "d21": 0.3, "d22": 0.2, "d23": -0.7, "d24": -0.8, "d25": 2.0, "d26": -0.3, "d31": 1.8, "d32": 2.0, "d33": -4.7, "d34": 6.5, "d35": 7.1, "d36": -14.3}}, "structure": {"cell": {"a": 5.667, "b": 7.197, "c": 8.057, "alpha": 84.3, "beta": 81.08, "gamma": 70.83}, "sites": [["Lu", "1a", 0, 0, 0], ["Lu", "1a", 0.0175, 0.4924, 0.5005], ["Lu", "1a", 0.6219, 0.8105, 0.8109], ["Lu", "1a", 0.64, 0.3031, 0.3127], ["V", "1a", 0.0523, 0.4843, 0.0976], ["V", "1a", 0.0926, 0.9655, 0.5633], ["V", "1a", 0.5417, 0.3391, 0.7522], ["V", "1a", 0.5778, 0.8231, 0.2194], ["O", "1a", 0.2412, 0.9524, 0.7467], ["O", "1a", 0.2643, 0.4499, 0.2603], ["O", "1a", 0.3076, 0.4206, 0.9065], ["O", "1a", 0.3347, 0.8804, 0.4043], ["O", "1a", 0.3751, 0.8512, 0.0591], ["O", "1a", 0.3978, 0.3476, 0.5732], ["O", "1a", 0.7085, 0.0951, 0.8165], ["O", "1a", 0.709, 0.5104, 0.7255], ["O", "1a", 0.7201, 0.0097, 0.2338], ["O", "1a", 0.7596, 0.5721, 0.3053], ["O", "1a", 0.8716, 0.737, 0.0092], ["O", "1a", 0.9143, 0.2884, 0.0838], ["O", "1a", 0.9286, 0.7866, 0.5938], ["O", "1a", 0.9301, 0.2119, 0.4943]], "relaxed_in": "r²SCAN+U (U = 1 eV on V)", "starting_structure": "a calculated one from the Alexandria database"}, "ground_state": {"method": "r²SCAN+U", "program": "dft", "energy_above_hull_meV_per_atom": 58, "magnetic_order": "ferromagnetic", "kind_of_order_is_decided_in_this_method": false}, "notes_on_the_results": {"notes": ["For one entry of the Born tensor of the site O4, r²SCAN+U gives 2.63 e and HSE06 gives −2.27 e. So large a difference is rare in our runs, and either calculation's Born charges may be far off, as may any figure that rests on them.", "Elastic constants, with the atoms free and no field: C₁₁ = 184, C₁₂ = 110, C₁₃ = 97.5, C₂₂ = 218, C₂₃ = 95.0, C₃₃ = 184, C₄₄ = 44.1, C₅₅ = 52.1 and C₆₆ = 39.5 GPa, among others.", "The longitudinal e is largest in size along (x, y, z) = (−0.46, −0.24, 0.85), at −1.05 C/m². Of that, −0.19 comes from the electrons with the atoms held, and −0.86 from the atoms' shifts.", "A plate's most nearly longitudinal thickness vibration has a coupling k² of up to 1.3%, with the plate's normal along (x, y, z) = (−0.48, −0.41, 0.78). Along it, the static permittivity with the cell held is 45.0, and the stiffness against stretching is 194 GPa. A shear thickness vibration's k² is up to 3.7%, with the normal along (x, y, z) = (−0.65, 0.36, 0.67). Its motion is along (x, y, z) = (−0.33, 0.70, −0.63), with an e of 0.92 C/m² in size and a stiffness at zero field of 52.1 GPa. The static permittivity along that normal is 47.9.", "In a film that its substrate holds in the plane, the transverse coefficient e₃₁,f, which is the charge on its faces for a stretch in the plane, is up to 1.48 C/m² in size, with the film's normal along (x, y, z) = (−0.43, −0.21, 0.88). With that normal, e₃₁,f is +1.48 C/m² for a stretch along (x, y, z) = (0.74, −0.64, 0.21), against +0.58 for one across that. Of the +1.48, 0.00 comes from the electrons with the atoms held, and +1.48 from the atoms' shifts. The harvesting figure e₃₁,f²/ε is up to 4.8 GPa, with the normal along (x, y, z) = (−0.44, −0.30, 0.85), where e₃₁,f is 1.46 C/m² in size and the film's relative permittivity is 49.7.", "In size, the largest longitudinal d is 9.7 pC/N, along (x, y, z) = (−0.49, −0.35, 0.80). The largest voltage coefficient g of a plate with electrodes on its faces, which is d over the free crystal's permittivity, both along its normal, is 25.2 mV m/N, along (x, y, z) = (−0.52, −0.62, 0.59). The largest shear coefficient of any cut is 19.3 pC/N in size, with the field along (x, y, z) = (−0.71, 0.22, 0.67), and the shear in a plane that contains the field. The hydrostatic coefficient, which is the polarisation that an equal pressure on all sides gives, is 1.2 pC/N in size.", "For comparison, the crystal was relaxed again and calculated wholly in PBEsol, with a U of 2.4 eV on V. Its volume there is 0.8% smaller. Its gap on the k-mesh is then 0.67 eV. That gives a largest longitudinal e of 1.08 C/m² and d of 7.4 pC/N. That relaxation, and any run in PBEsol with phonons or Berry phases, count in this record's times, but not in its values.", "The remaining notes are on the crystal's structure and ground state.", "The crystal's relaxation began in space group C2/m with 11 atoms in the primitive cell, and didn't keep that symmetry.", "Another structure of this formula, one from the Materials Project in space group Fd-3m, lies 23 meV per atom below the crystal.", "The magnetic order is undecided, since the lowest states are too close to rank with confidence.", "The gap depends on the order: in r²SCAN+U and on the same k-points, another state, with opposed spins and no net moment, has a gap that is 0.13 eV wider."]}, "run_times": {"this_property": ["r²SCAN+U finite-difference Γ-point phonons with their ground state (22 atoms, 140 k-points, spin-polarised): 92 min on 16 vCPUs (AMD EPYC).", "r²SCAN+U single point with Berry-phase polarisation, 146 runs (22 atoms, spin-polarised): from 84 s (210 k-points) to 4.7 min (336 k-points) on 16 vCPUs, summing to 5.2 h.", "HSE06 single point (22 atoms, 30 k-points, spin-polarised): 27 min on 16 vCPUs (AMD EPYC).", "HSE06 DFPT permittivity and Born charges with their ground state (22 atoms, 30 k-points, spin-polarised): 1.8 h on 32 vCPUs (AMD EPYC).", "PBEsol+U single point, 5 runs (spin-polarised): from 27 s (44 atoms, 18 k-points) to 2.6 min (44 atoms, 96 k-points) on 16 vCPUs (AMD EPYC), summing to 6.4 min.", "PBEsol+U search for the lowest filling of the orbitals (44 atoms, 6 k-points, spin-polarised, light settings): 2.9 min on 16 vCPUs (AMD EPYC).", "PBEsol+U relaxation (44 atoms, 32 k-points, spin-polarised, 9 steps): 3.0 min on 16 vCPUs (AMD EPYC).", "PBEsol+U single point with band energies, 3 runs (22 atoms, 140 k-points, spin-polarised): from 50 s (bands at 15 k-points) to 2.2 min (bands at 238 k-points) on 16 vCPUs (AMD EPYC), summing to 4.2 min.", "PBEsol+U DFPT Γ-point phonons, permittivity and Born charges with their ground state (22 atoms, 80 k-points, further k-points of its own for the field's response, spin-polarised): 16 min on 16 vCPUs (AMD EPYC).", "PBEsol+U single point with Berry-phase polarisation, 13 runs (22 atoms, 336 k-points, spin-polarised): 2.1 to 2.7 min each on 16 vCPUs (AMD EPYC), summing to 31 min.", "Together these used 191 vCPU-hours."]}}